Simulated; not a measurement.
{"formula": "InTe", "space_group": "P6_3/mmc", "property": "orbital make-up of the electronic states", "method": {"name": "r²SCAN+rVV10, with Löwdin's projections of the states", "program": "our DFT code", "known_error": "In our tests on 61 crystals, our DFT code and VASP agreed within 0.05 eV on a centre and 1 point on a share nine times in ten, but another choice of orbitals often changes a share by 10 to 60% of itself, and typically moves a centre by 0.1 eV, or by 0.3 for an early metal's d and 0.7 for a metal's p."}, "notes": ["Our DFT code projects the states on free atoms' orbitals, made orthogonal by Löwdin's method, and our own script averages over energy, so counts and shares are approximate.", "A shell's centre is the mean energy of the middle 80% of its filled states, over all its element's atoms, and its marks are the means around their 10% and 90% points. Its count includes its share of the bonds, so a formally empty shell has one too.", "Energies are from the Fermi level, and states are counted down to −17 eV. A shell may have gaps between its marks, so its centre is a mean and needn't be a level. Weight in a distant band can pull a mark far out, and the centre too.", "Densities of states are of both spins, and are converged to about 5%, except beside narrow peaks and in dips. Those at the Fermi level are averaged over about 0.1 eV, so beside a steep edge they take in its tail.", "The rest of the states lies in shells that aren't named, such as most elements' outer s, or in no orbital, as between the atoms.", "These states are calculated without spin–orbit coupling, which would split In 5p and Te 5p."], "caution": "The crystal's structure or ground state is in some doubt; see the notes after the results.", "values": {"filled_shells": {"In 5s": {"electrons_per_atom": 1.5, "centre_eV": -4.67, "lower_mark_eV": -8.3, "upper_mark_eV": -0.7}, "In 5p": {"electrons_per_atom": 1.5, "centre_eV": null, "lower_mark_eV": null, "upper_mark_eV": -1.5}, "Te 5s": {"electrons_per_atom": 1.7, "centre_eV": -11.59, "lower_mark_eV": -12.5, "upper_mark_eV": -7.7}, "Te 5p": {"electrons_per_atom": 4.2, "centre_eV": -3.22, "lower_mark_eV": -6.2, "upper_mark_eV": -1.4}}, "states_at_the_fermi_level_per_eV_per_atom": 0.31, "mean_states_per_eV_per_atom_in_ranges_from_the_fermi_level": {"−1.5 to 0 eV": 0.33, "−0.3 to 0 eV": 0.3, "0 to 0.3 eV": 0.31, "0 to 1.5 eV": 0.31}, "shares_at_the_fermi_level_percent": {"Te 5p": 39, "In 5s": 37, "In 5p": 17, "Te 5s": 4, "the rest": 3}, "states_at_the_fermi_level_per_eV_per_atom_of_its_element": {"In 5s": 0.23, "In 5p": 0.1, "Te 5s": 0.025, "Te 5p": 0.24}}, "structure": {"cell": {"a": 4.264, "c": 7.61}, "sites": [["In", "2a", 0, 0, 0], ["Te", "2c", "1/3", "2/3", 0.25]], "relaxed_in": "r²SCAN+rVV10", "starting_structure": "a calculated one from the Alexandria database"}, "ground_state": {"method": "r²SCAN+rVV10", "program": "our DFT code", "energy_above_hull_meV_per_atom": 61, "magnetic_order": "none"}, "notes_on_the_results": {"notes": ["Part of In 5p lies far down, among the s bands, which pull its lower mark down to −11.9 eV, and can pull its centre too, which comes out at −5.08 eV, so neither is given as a value.", "Within 1.5 eV of the Fermi level the density of states, per eV and atom and averaged over about 0.1 eV, is highest (0.62) at +0.60 eV. It stays above half of that from +0.28 to +0.83 eV. Within 1.5 eV of the Fermi level it is lowest (0.13) at +1.35 eV.", "The remaining notes are on the crystal's structure and ground state.", "The crystal lies 61 meV per atom above another structure of this formula, one built by analogy with a form of InSe, in space group R3m."]}, "run_times": {"this_property": ["Our DFT code, r²SCAN+rVV10 single point with density of states (4 atoms, 500 k-points, 2,916-point k-mesh for the density of states): 14 s on 4 vCPUs (AMD EPYC)."]}}